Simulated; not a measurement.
{"formula": "La2Ir3GaSi4", "space_group": "P-4m2", "property": "relaxed structure and formation energy", "method": {"name": "r²SCAN", "program": "dft", "known_error": "On alloys and other crystals with few anions or none in our tests, it missed measured formation enthalpies by 0.05 eV per atom and volumes by 1.5% on average. Its competing phases and elements may have used any of our builds. Put on one zero, their energies agreed within 0.13 meV per atom in nine of ten, but about one magnetic run in fifty ended in another state."}, "notes": ["A learned potential took the relaxation's first steps, and DFT finished it. No distortion of lower symmetry was looked for, except any that an order of spins or orbitals brings, so the crystal may be unstable against one.", "The values with spin–orbit coupling rest on a further run, with no atom moved. All the others leave it out.", "The hull is built from a list of measured and predicted phases of these elements, in the same method. Most of those were relaxed by a learned potential and then loosely by DFT, which in a few left the potential's cell as it was.", "In our tests the cohesive energies of 22 transition metals missed by 0.4 eV per atom on average, and a compound carries its elements' errors in proportion.", "The states at the Fermi level are averaged over about 0.1 eV.", "A label such as Ir1 counts that element's sites, in the structure's order.", "The formation energy is relative to double hcp La, fcc Ir, α-Ga and diamond Si.", "Our list of phases has no other structure of this formula, so none was compared."], "values": {"formation_energy_eV_per_atom": -0.929, "energy_above_hull_meV_per_atom": 76, "cohesive_energy_eV_per_atom": 6.0, "band_gap_eV": 0.0, "states_at_fermi_level_per_eV_per_atom": 0.56, "unenhanced_sommerfeld_coefficient_mJ_per_K2_per_mol_of_atoms": 1.31, "density_g_per_cm3": 9.57, "volume_Å3_per_atom": 17.98, "magnetic_order": "none", "formation_energy_with_spin_orbit_eV_per_atom": -0.923, "band_gap_with_spin_orbit_eV": 0.0, "states_at_fermi_level_with_spin_orbit_per_eV_per_atom": 0.55, "dimensions_of_bonding": 3, "is_polar": false, "nearest_neighbours_Å": {"Ir–Si": 2.41, "Ga–Si": 2.54, "La–Si": 3.21}, "neighbours": {"La": "8 Si (4 at 3.21 and 4 at 3.24 Å), 6 Ir (4 at 3.24 and 2 at 3.33 Å) and 2 Ga at 3.33 Å", "Ir1": "4 Si at 2.54 Å, 4 Ga at 2.99 Å and 4 La at 3.33 Å", "Ir2": "5 Si (1 at 2.41 and 4 at 2.44 Å) and 4 La at 3.24 Å", "Ga": "4 Si at 2.54 Å, 4 Ir at 2.99 Å and 4 La at 3.33 Å", "Si1 and Si2": "4 Ir at 2.44 Å, 4 Si at 2.99 Å and 4 La at 3.24 Å", "Si3": "3 Ir (1 at 2.41 and 2 at 2.54 Å), 2 Ga at 2.54 Å and 4 La at 3.21 Å"}, "shortest_distances_of_other_pairs_Å": {"Ir–Ir": 3.85}, "lowest_mixture_of_other_formulas": [{"formula": "La2Ir3Si5", "space_group": "Ibam", "share_of_atoms": 0.531, "formation_energy_eV_per_atom": -1.018, "structure_is_by_analogy": true}, {"formula": "LaIr2Si2", "space_group": "I4/mmm", "share_of_atoms": 0.336, "formation_energy_eV_per_atom": -1.125, "structure_is_from": "the Materials Project"}, {"formula": "La2IrGa10", "space_group": "I4/mmm", "share_of_atoms": 0.081, "formation_energy_eV_per_atom": -0.597, "structure_is_by_analogy": true}, {"formula": "La3Ga8", "space_group": "Immm", "share_of_atoms": 0.052, "formation_energy_eV_per_atom": -0.727, "structure_is_from": "Alexandria"}], "energy_above_that_mixture_meV_per_atom": 76}, "structure": {"cell": {"a": 4.23, "c": 10.048}, "sites": [["La", "2g", 0, 0.5, 0.2561], ["Ir", "1a", 0, 0, 0], ["Ir", "2g", 0, 0.5, 0.6204], ["Ga", "1b", 0.5, 0.5, 0], ["Si", "1c", 0.5, 0.5, 0.5], ["Si", "1d", 0, 0, 0.5], ["Si", "2g", 0, 0.5, 0.8598]], "relaxed_in": "r²SCAN", "before_relaxation": {"source": "a calculated one from the Alexandria database", "space_group": "P-4m2", "cell": {"a": 4.253, "c": 10.071}, "sites": [["La", "2g", 0, 0.5, 0.2564], ["Ir", "1a", 0, 0, 0], ["Ir", "2g", 0, 0.5, 0.6203], ["Ga", "1b", 0.5, 0.5, 0], ["Si", "1c", 0.5, 0.5, 0.5], ["Si", "1d", 0, 0, 0.5], ["Si", "2g", 0, 0.5, 0.8594]]}}, "notes_on_the_results": {"notes": ["No lower state came from starting with parallel or opposed spins."]}, "run_times": {"relaxation_and_ground_state": ["The learned potential PET-MAD, first guess at the structure, which DFT may not use (10 atoms): 7 s on 4 vCPUs (AMD EPYC).", "r²SCAN single point, 8 runs (10 atoms): from 18 s (64 k-points, spin-polarised) to 38 s (486 k-points) on 4 vCPUs (Intel Xeon), summing to 3.5 min.", "r²SCAN single point, 3 runs (20 atoms, spin-polarised, light settings): from 18 s (100 k-points) to 36 s (128 k-points) on 16 vCPUs (Intel Xeon), summing to 74 s.", "r²SCAN relaxation (10 atoms, 216 k-points, 6 steps): 44 s on 4 vCPUs (Intel Xeon).", "r²SCAN single point with band energies (10 atoms, 256 k-points, bands at 126 k-points): 14 s on 16 vCPUs (Intel Xeon).", "r²SCAN single point with density of states (10 atoms, 147 k-points, 1,176-point k-mesh for the density of states): 34 s on 4 vCPUs (Intel Xeon).", "r²SCAN+SOC single point with density of states (10 atoms, 147 k-points, 1,176-point k-mesh for the density of states): 42 s on 16 vCPUs (Intel Xeon).", "Together these used 54 vCPU-minutes."]}}